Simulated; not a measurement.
{"formula": "SmPtF7", "space_group": "P2_1/c", "property": "electric field gradients and quadrupole couplings", "method": {"name": "r²SCAN", "program": "our DFT code", "known_error": "In our tests on 74 crystals, 83 quadrupole couplings of various elements lay typically 10% from the measured ones, and within 25% four times in five, though small ones can be far off."}, "notes": ["The gradients are for atoms at rest. Vzz is the tensor's principal value of largest size. A site's number counts its element's sites in the structure's order.", "Spin–orbit coupling is left out, which can move the gradients at and beside Pt. In our tests it moved some heavy elements' by next to nothing, and Bi's in Bi₂Se₃ by over half.", "The remaining notes are on the crystal's structure and ground state.", "Sm is calculated as trivalent, with its 4f electrons held in the core, so their moment and levels are left out. Its PAW file is pslibrary's, regenerated with an added f projector that was set by agreement with VASP.", "Sm's empty 4f level may really lie below the conduction band, and narrow the gap.", "The gap in r²SCAN is usually too narrow, unless a real 4f level lies inside it.", "With spin–orbit coupling a gap in r²SCAN is usually too narrow, so it needn't be nearer the real one than the gap without.", "The ground state's values with spin–orbit coupling are our DFT code's without it, plus the changes that VASP finds in r²SCAN, since our DFT code can't add it with our PAW files that hold 4f electrons in the core."], "caution": "The crystal's structure or ground state is in some doubt; see the notes after the results.", "values": {"sites": {"Sm": {"Vzz_1e21_V_per_m2": null}, "Pt": {"Vzz_1e21_V_per_m2": null}, "F1": {"Vzz_1e21_V_per_m2": 22.5, "asymmetry": 0.11, "Vzz_axis": "towards a neighbouring Pt"}, "F2": {"Vzz_1e21_V_per_m2": 4.61, "asymmetry": 0.56, "Vzz_axis": "at 18° to its shortest bond (to Sm)"}, "F3": {"Vzz_1e21_V_per_m2": 21.6, "asymmetry": 0.03, "Vzz_axis": "towards a neighbouring Pt"}, "F4": {"Vzz_1e21_V_per_m2": 22.4, "asymmetry": 0.08, "Vzz_axis": "towards a neighbouring Pt"}, "F5": {"Vzz_1e21_V_per_m2": 21.5, "asymmetry": 0.05, "Vzz_axis": "towards a neighbouring Pt"}, "F6": {"Vzz_1e21_V_per_m2": 22.9, "asymmetry": 0.08, "Vzz_axis": "towards a neighbouring Pt"}, "F7": {"Vzz_1e21_V_per_m2": 22.6, "asymmetry": 0.03, "Vzz_axis": "towards a neighbouring Pt"}}}, "structure": {"cell": {"a": 8.976, "b": 5.51, "c": 12.068, "beta": 118.13}, "sites": [["Sm", "4e", 0.1878, 0.2389, 0.2639], ["Pt", "4e", 0.2724, 0.7434, 0.0421], ["F", "4e", 0.0279, 0.744, 0.9502], ["F", "4e", 0.0364, 0.602, 0.7306], ["F", "4e", 0.2582, 0.5586, 0.1734], ["F", "4e", 0.2737, 0.037, 0.1308], ["F", "4e", 0.2782, 0.0565, 0.4597], ["F", "4e", 0.2916, 0.5668, 0.4141], ["F", "4e", 0.4834, 0.2316, 0.362]], "relaxed_in": "r²SCAN", "starting_structure": "a calculated one from the Materials Project"}, "ground_state": {"method": "r²SCAN", "program": "our DFT code", "energy_above_hull_meV_per_atom": 0, "magnetic_order_without_4f_moments": "none"}, "notes_on_the_results": {"notes": ["In 10²¹ V/m², Vzz comes out as −9.94 (asymmetry 0.32) at Sm. That isn't given as a value, since the 4f electrons are frozen as a round shell, which leaves out their own gradient.", "In 10²¹ V/m², Vzz comes out as −1.4 (asymmetry 0.67) at Pt. That isn't given as a value, since it's what is left of large parts that cancel, on which our codes have disagreed.", "By Löwdin's projections, F1's p orbital along the axis of Vzz holds 1.64 electrons, and the two across it 1.96 each on average; F6's p orbital along the axis of Vzz holds 1.64 electrons, and the two across it 1.96 each on average; F7's p orbital along the axis of Vzz holds 1.65 electrons, and the two across it 1.96 each on average. These counts move charge from anions to cations, so they compare only between sites with like neighbours, and to about 0.03 electron. In our tests such counts followed large changes of a gradient, but not always those of about 10%.", "The remaining notes are on the crystal's structure and ground state.", "The ground state's band edges weren't searched for again with spin–orbit coupling, so its gap with that may be too wide."]}, "run_times": {"this_property": ["Our DFT code, r²SCAN single point with electric field gradients (36 atoms, 80 k-points): 24 s on 16 vCPUs (AMD EPYC).", "Our DFT code, r²SCAN single point (36 atoms, 80 k-points): 32 s on 16 vCPUs (AMD EPYC).", "Together these used 15 vCPU-minutes."]}}